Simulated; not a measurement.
{"formula": "C6H14ClNO3Zn", "space_group": "P-1", "property": "refractive index and optical absorption", "method": {"name": "r²SCAN+rVV10 by independent particles, moved to HSE06's gap, without excitons, local fields, phonons or spin–orbit coupling", "program": "dft", "known_error": "In our tests on three crystals of molecules or rare-gas atoms the refractive index was 6 to 9% too high, partly because their relaxed cells are denser than the measured ones."}, "notes": ["The onsets rest on HSE06's gap, which is too narrow in such crystals, and leave out excitons, which lower a real edge and so take back much of that error, or reverse it. In our two tests, that gap lay 0.3 and 0.4 eV above the measured edge of absorption.", "Coordinates of k are in the reciprocal axes of the conventional cell.", "The remaining notes are on the crystal's structure and ground state.", "In a crystal of molecules, the gap in r²SCAN+rVV10 was typically 35 to 45% narrower than by G₀W₀ in our tests."], "values": {"refractive_index_at_long_wavelengths": 1.61, "electronic_permittivity": 2.6, "refractive_index_at_589_nm": 1.63, "refractive_index_at_589_nm_by_polarisation": {"nearly perpendicular to the bc plane": 1.61, "at 5° from b": 1.62, "at 4° from c": 1.65}, "birefringence_at_long_wavelengths": 0.046, "birefringence_at_589_nm": 0.048, "abbe_number": 65, "onset_of_direct_absorption_at_1_per_μm_eV": 6.75, "onset_above_band_gap_eV": 0.22, "onset_of_direct_absorption_at_10_per_μm_eV": 7.46, "direct_absorption_at_589_nm_per_μm": 0, "efficiency_of_an_ideal_solar_cell_0.5_μm_thick_by_direct_absorption_percent": 0.0}, "structure": {"cell": {"a": 7.28, "b": 7.918, "c": 8.223, "alpha": 89.15, "beta": 76.48, "gamma": 74.9}, "sites": [["N", "2i", 0.1509, 0.215, 0.2652], ["H", "2i", 0.0452, 0.9365, 0.6534], ["H", "2i", 0.0734, 0.7599, 0.5115], ["H", "2i", 0.0508, 0.4832, 0.3276], ["H", "2i", 0.1827, 0.8501, 0.2446], ["H", "2i", 0.231, 0.5505, 0.6938], ["H", "2i", 0.2206, 0.5426, 0.9695], ["H", "2i", 0.2328, 0.8653, 0.9685], ["H", "2i", 0.2424, 0.3722, 0.4215], ["H", "2i", 0.3019, 0.0323, 0.4143], ["H", "2i", 0.3391, 0.7284, 0.6679], ["H", "2i", 0.3445, 0.5617, 0.183], ["H", "2i", 0.443, 0.8028, 0.1756], ["H", "2i", 0.4487, 0.0928, 0.2314], ["H", "2i", 0.4795, 0.3407, 0.1431], ["Zn", "2i", 0.1371, 0.2169, 0.0069], ["C", "2i", 0.0441, 0.7994, 0.6445], ["C", "2i", 0.1888, 0.3811, 0.3066], ["C", "2i", 0.2036, 0.691, 0.7237], ["C", "2i", 0.3051, 0.9032, 0.1844], ["C", "2i", 0.3097, 0.0618, 0.2825], ["C", "2i", 0.3332, 0.4298, 0.1607], ["O", "2i", 0.1531, 0.7211, 0.9005], ["O", "2i", 0.2707, 0.4198, 0.0098], ["O", "2i", 0.2843, 0.9538, 0.0201], ["Cl", "2i", 0.1785, 0.2022, 0.7269]], "relaxed_in": "r²SCAN+rVV10", "starting_structure": "a measured one from the Crystallography Open Database"}, "ground_state": {"method": "r²SCAN+rVV10", "program": "dft", "energy_above_hull_meV_per_atom": 157, "magnetic_order": "none"}, "notes_on_the_results": {"notes": ["Every transition is moved up by 1.26 eV, which makes the least direct gap 6.55 eV, as in HSE06. That is also its band gap, to within 0.02 eV.", "The transition across r²SCAN+rVV10's least direct gap, at a point near k = (0.28, 0.06, −0.02), is weak: its Kane energy 2|p|²/m is 0.09 eV, as a mean over polarisations. The first transition at that point whose mean Kane energy is 1 eV or more lies 2.12 eV higher.", "Some polarisation reaches 1 per μm at 6.55 eV, and at 6.90 eV all of them do, a spread of 0.34 eV. The first polarisation lies at 32° from c and the last at 48° from a, 54° apart."]}, "run_times": {"this_property": ["HSE06 single point with band energies (52 atoms, 12 k-points, bands at 7 k-points): 26 s on 16 vCPUs (Intel Xeon).", "r²SCAN+rVV10 single point with independent-particle optics (52 atoms, 45 k-points, 196 bands, k·p interpolation between the k-points): 34 s on 16 vCPUs (AMD EPYC).", "r²SCAN+rVV10 single point with independent-particle optics (52 atoms, 45 k-points, 1 k-point for the optics, 80 empty bands): 30 s on 16 vCPUs (AMD EPYC).", "Together these used 24 vCPU-minutes."]}}